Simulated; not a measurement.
{"formula": "TiMnCoGe", "space_group": "F-43m", "property": "lattice thermal conductivity", "of": {"temperature_K": 600}, "method": {"name": "the phonons' Boltzmann equation with three-phonon, four-phonon and isotope scattering, and wave-like tunnelling between branches, on forces from r²SCAN", "program": "The DFT code, phono3py 4.13 and FourPhonon 1.3, with our own scripts for the force constants", "known_error": "In our test of r²SCAN near 300 K on 44 crystals that are bonded in three dimensions, it lay typically 13% above single crystals' measured values and 50% above polycrystals', and one in ten was off by a factor of 2."}, "notes": ["The conductivity is a mean over directions, for the perfect lattice as it is at 0 K, whether or not that survives to this temperature.", "The force constants were fitted to the forces in 84 randomly displaced supercells, with Born charges found by perturbation theory with r²SCAN.", "The strongest bonds set the cubic forces' share, which says little of a loosely held atom.", "The carriers' medians are weighted by the heat that each mode carries, and that of the free path needn't be the product of the other two. These medians follow whichever modes still carry the heat, so more scattering can raise them.", "Branches are counted from the lowest at each wavevector.", "The phonons' mesh has 3,375 wavevectors, and a listed mode's share of the heat is that of all its equivalent wavevectors together. The modes nearest Γ also stand for the longer waves that the mesh misses, so their shares, and those of the lowest frequencies, depend on the mesh. The four-phonon rates are sampled at random, so the lifetime and share of a mode that is scattered mostly that way can be far off.", "Tunnelling between branches is in the conductivity, and is left out of the shares of the heat and of the medians.", "The grains' walls are taken to scatter every phonon.", "The crystal is taken as perfectly ordered, and any mixing of its elements on one kind of site, as in a solid solution, would usually lower the conductivity, and greatly if their masses differ widely.", "Wavevectors q are in the reciprocal axes of the conventional cell.", "The remaining notes are on the crystal's structure and ground state.", "r²SCAN puts the magnetic metals Cr, Fe and Co too low in energy beside many of their compounds, so one that has been made can seem unstable, most of all where that element is among its competing phases.", "In an intermetallic compound, boride, carbide or silicide of a transition metal, the gap in r²SCAN can be too wide as well as too narrow."], "structure": {"cell": {"a": 5.768}, "sites": [["Ti", "4a", 0, 0, 0], ["Mn", "4c", 0.25, 0.25, 0.25], ["Co", "4d", 0.75, 0.75, 0.75], ["Ge", "4b", 0.5, 0.5, 0.5]], "relaxed_in": "r²SCAN", "starting_structure": "a calculated one from the Open Quantum Materials Database"}, "values": {"conductivity_W_per_m_K": 16, "isotopically_pure_conductivity_W_per_m_K": 17, "conductivity_in_100_nm_grains_W_per_m_K": 13, "frequency_below_which_heat_is_carried_in_100_nm_grains_cm-1": {"50%": 163, "90%": 278}, "percent_of_heat_by_the_lowest_three_branches_in_100_nm_grains": 61, "lattice_thermal_diffusivity_mm2_per_s": 4.7, "isochoric_heat_capacity_MJ_per_m3_K": 3.35, "heat_carriers": {"median_free_path_nm": 14, "median_speed_km_per_s": 2.9, "median_lifetime_ps": 5.6, "percent_of_heat_capacity_that_carries_half_the_heat": 6.5}, "frequency_below_which_heat_is_carried_cm-1": {"50%": 154, "90%": 272}, "percent_of_heat_by_frequency_cm-1": {"0 to 50": 8, "50 to 100": 16, "100 to 150": 24, "150 to 200": 20, "200 to 250": 16, "250 to 300": 13, "over 300": 4}, "percent_of_heat_by_branch": {"1": 21, "2": 21, "3": 24, "4": 7, "5": 3, "6": 2, "7 to 12": 21}, "modes_that_carry_the_most_heat": [{"branch": 3, "at": "q = (1/15, 1/15, 1/15)", "equivalent_wavevectors": 8, "frequency_cm-1": 47, "speed_km_per_s": 6.9, "lifetime_ps": 22, "percent_of_heat": 2.5}, {"branch": 3, "at": "q = (1/3, 1/5, 1/15)", "equivalent_wavevectors": 48, "frequency_cm-1": 149, "speed_km_per_s": 5.5, "lifetime_ps": 6.9, "percent_of_heat": 1.9}, {"branch": 3, "at": "q = (1/5, 1/15, 1/15)", "equivalent_wavevectors": 24, "frequency_cm-1": 88, "speed_km_per_s": 6.6, "lifetime_ps": 7.9, "percent_of_heat": 1.8}, {"branch": 3, "at": "q = (2/15, 0, 0)", "equivalent_wavevectors": 6, "frequency_cm-1": 53, "speed_km_per_s": 6.8, "lifetime_ps": 21, "percent_of_heat": 1.7}, {"branch": 2, "at": "q = (1/15, 1/15, 1/15)", "equivalent_wavevectors": 8, "frequency_cm-1": 27, "speed_km_per_s": 4.0, "lifetime_ps": 36, "percent_of_heat": 1.4}, {"branch": 1, "at": "q = (1/15, 1/15, 1/15)", "equivalent_wavevectors": 8, "frequency_cm-1": 27, "speed_km_per_s": 4.0, "lifetime_ps": 36, "percent_of_heat": 1.4}, {"branch": 3, "at": "q = (1/5, 1/5, 1/15)", "equivalent_wavevectors": 24, "frequency_cm-1": 114, "speed_km_per_s": 6.2, "lifetime_ps": 7.5, "percent_of_heat": 1.4}, {"branch": 3, "at": "q = (4/15, 2/15, 0)", "equivalent_wavevectors": 24, "frequency_cm-1": 116, "speed_km_per_s": 6.2, "lifetime_ps": 7.3, "percent_of_heat": 1.3}], "heat_capacity_weighted_anharmonic_linewidth_percent_of_frequency": 0.52, "cubic_forces_at_classical_thermal_displacements_percent_of_harmonic": 15, "four_phonon_percent_of_heat_carrying_phonons_scattering": 17, "tunnelling_percent_of_conductivity": 1}, "ground_state": {"method": "r²SCAN", "program": "dft", "energy_above_hull_meV_per_atom": 172, "magnetic_order": "none"}, "notes_on_the_results": {"notes": ["The conductivity would be 31% higher without four-phonon scattering, and 3% lower in the relaxation-time approximation.", "Our own correction for the longest sound waves, which phono3py's mesh samples poorly, gives 4% of the conductivity.", "By the fitted force constants, the lowest optical mode at Γ is 237 cm⁻¹, with 67% of its kinetic energy on Ge and 22% on Co; and the lowest mode of the waves that double the cell, at L, is 168 cm⁻¹, moving the atoms mostly across the wavevector, with 72% of its kinetic energy on Ge and 19% on Co. A mode can be low because its atoms are heavy, so these shares needn't show which atom is held most loosely.", "A separate calculation of its harmonic spectrum, by frozen waves, found no imaginary mode at its own wavevectors."]}, "run_times": {"this_property": ["Drawing of randomly displaced supercells: 1 s on 4 vCPUs (AMD EPYC).", "r²SCAN single point, 82 runs: from 8 s (20 atoms, 72 k-points) to 50 s (32 atoms, 120 k-points) on 16 vCPUs, summing to 29 min.", "r²SCAN single point, 6 runs (16 atoms, 96 k-points): 36 to 43 s each on 4 vCPUs, summing to 4.0 min.", "r²SCAN DFPT permittivity and Born charges with their ground state (4 atoms, 9×9×9 k-mesh, further k-points of its own for the field's response): 28 s on 4 vCPUs (AMD EPYC).", "phono3py and FourPhonon, phonon Boltzmann transport with three-phonon scattering and randomly sampled four-phonon processes, after a fit of force constants to given forces (4 atoms, 3,375 three-phonon q-points): 1.7 min on 16 vCPUs (AMD EPYC).", "Together these used 8.5 vCPU-hours."]}}